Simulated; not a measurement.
{"property": "adsorption energy", "adsorbate": "O", "adsorbate_name": "oxygen atom", "adsorbate_formula": "O", "surface": "bare Pd(111)", "series": ["Adsorption of single atoms on bare Pd(111), changing the element", "Adsorption of OHx on bare Pd(111), changing the number of H", "Adsorption of O on the close-packed faces of bare metals, changing the metal"], "definition": "The energy of the slab with one adsorbate, less those of the relaxed clean slab and the free adsorbate, so that a negative one means binding. It has no zero-point, thermal or spin–orbit term.", "method": "Plane-wave PAW DFT, with a dipole correction and Gaussian smearing of 0.2 eV, extrapolated to none. r²SCAN+rVV10 relaxed the slabs at a cutoff of 570 eV with a shifted 2×2 mesh, and their energies are single points with a shifted 3×3 mesh. rev-vdW-DF2, vdW-DF2 and RPBE each relaxed the lowest structure and its references again, with no search of its own (so a looser form may be lower in it) and with the slab scaled to its own lattice, at 510 eV (570 for vdW-DF2). The free adsorbate is in a box, at Γ with 0.01 eV of smearing. The DFT code's cutoffs are the middle of a smooth edge, and its single points have its search for lower electronic states. The slab's runs have no spin, though r²SCAN+rVV10 would lower the clean one's free energy at this smearing by 0.43 eV by making it magnetic, which is probably an artefact.", "slab": "The slab was cut from the bulk crystal, with 4 atomic layers. The lowest 2 are held at the bulk's places. Its cell has 64 Pd, and one adsorbate on one side, which is 0.95 per nm².", "search": "The learned potential PET-MAD with D3 and another learned potential proposed poses from 128 starts and 8 further moves. DFT took a few steps in 2 trials, and went on to relax 2. The search didn't look for reactions with the surface or for sites beneath it, which may lie lower. Starts were put in contact, so a barrier may lie between the gas and a structure here.", "known_errors": "Against 21 measured energies of atoms, CH₃, CO and NO on late transition metals, most at a higher coverage than ours, r²SCAN+rVV10 failed our check. It missed them by 0.55 eV on average (23% of their mean), always binding too strongly, and changes between like cases by 0.14 eV (38%). The other methods' errors in the energies were 20% in rev-vdW-DF2, 8% in vdW-DF2 and 8% in RPBE. For CO and NO alone r²SCAN+rVV10's error was 51%, and it put CO on another site on 4 of 5 metals where it is measured on top. Against the RPA on its own structures, on Cu, Ru, Mo and TiN, r²SCAN+rVV10 bound molecules more strongly by 0.42 eV on average (44%, in 38 cases), and atoms and radicals by 0.45 eV (12%, in 17). rev-vdW-DF2 did so by 21% and 13%. In 70 random cases, two searches that were at least as thorough as this one differed by over 0.05 eV in five (by up to 1.2 eV, or about 50%), and in a sixth only one of them found a minimum with the molecule whole. So a lower structure is missed in a few per cent or more. In 25 cases, 1.3 to 2 times the area moved the energy by 0.02 eV on average (1%), and 0.19 at most. On ten metallic faces two more held layers moved CO's and O's energies by 0.06 eV on average (2%), and by 0.13 at most.", "adsorption_energy_eV": {"r²SCAN+rVV10": -4.38, "rev-vdW-DF2": -4.55, "vdW-DF2": -4.1, "RPBE": -3.95}, "agreement": "The 4 functionals agree on the sign. They span 0.60 eV, or 14% of r²SCAN+rVV10's value.", "the_same_from_half_of_O2_eV": {"r²SCAN+rVV10": -1.55, "rev-vdW-DF2": -1.47, "vdW-DF2": -1.41, "RPBE": -1.05}, "in_r²SCAN+rVV10": {"geometry": {"about": "A bond here is a distance within 0.4 Å of the sum of two covalent radii, or 0.3 Å with H.", "binding": "It is bonded to 3 Pd of the surface, in a hollow with no atom of the next layer beneath it.", "bonds_to_the_surface": {"adsorbate O to surface Pd": {"ang": [1.97, 1.98, 1.98], "bond_index_ICOBI": [0.43, 0.42, 0.42]}}, "height_of_its_lowest_O_over_the_outermost_Pd_ang": 1.11, "largest_move_in_the_slab_but_for_H_ang": {"Pd": 0.09}, "shortest_distance_to_its_periodic_images_ang": 11.0}, "parts_of_the_energy_eV": {"straining_the_slab": 0.11, "joining_the_two_in_those_shapes": -4.49}, "rVV10's_term_within_the_whole_eV": -0.12, "bader_charges_e": {"net_on_the_adsorbate's_atoms": -0.74, "at_its_closest_bonds_before_and_after": {"surface Pd": [-0.03, 0.24]}}, "work_function_clean_and_covered_eV": [5.33, 5.44], "d_band_centre_of_the_clean_site_from_the_fermi_level_eV": {"Pd": -1.82}, "moments_muB": {"free_adsorbate": 2.0, "clean_slab": 0.0, "slab_with_the_adsorbate": 0.0, "of_which_on_the_adsorbate_by_hirshfeld": 0.0}, "vibrations": {"about": "Harmonic and unscaled. The slab is fixed. Modes against the surface are rough, and those under 100 cm⁻¹ aren't listed.", "adsorbed_per_cm": [436, 397, 388], "change_of_zero_point_energy_on_adsorption_eV": 0.08}, "other_relaxed_structures": [{"binding": "It is bonded to 3 Pd of the surface, in a hollow with an atom of the next layer beneath it.", "closest_bonds": ["adsorbate O to surface Pd, 1.97 Å", "adsorbate O to surface Pd, 1.98 Å"], "energy_from_the_same_zero_eV": -4.14}], "structure": {"about": "In Å, from the slab's nearest atom, with z along the outward normal.", "cell_ang": [[11.004, 0.0, 0.0], [-5.502, 9.529, 0.0], [0.0, 0.0, 24.0]], "adsorbate": ["O 1.43 -0.83 1.07"], "nearest_atoms_of_the_slab": ["Pd 0.00 0.00 0.00", "Pd 1.43 -2.49 0.01", "Pd 2.87 0.00 0.01", "Pd -1.34 -2.43 -0.05", "Pd 1.44 2.38 -0.05", "Pd 4.21 -2.43 -0.05", "Pd 2.81 -1.62 -2.30", "Pd 0.06 -1.62 -2.30", "Pd 1.43 0.76 -2.30", "Pd -1.33 2.36 -0.03"]}}, "as_the_other_functionals_relaxed_it": {"rev-vdW-DF2": {"lattice_longer_by_percent": 0.6, "bond_from_its_O_to_Pd_ang": 1.99}, "vdW-DF2": {"lattice_longer_by_percent": 5.1, "bond_from_its_O_to_Pd_ang": 2.03}, "RPBE": {"lattice_longer_by_percent": 2.3, "bond_from_its_O_to_Pd_ang": 2.0}}, "orbital_levels_from_the_vacuum_eV": {"about": "An empty level within 1.2 eV of the vacuum is left out.", "r²SCAN+rVV10": {"free_adsorbate": {"highest_filled": -7.89, "lowest_empty": -5.43}}}, "runs_below": "They are those on the slab with its adsorbate, and any that ran out of memory. The references' had like inputs, and are left out with their warnings. The first steps were stopped after six on purpose, which the DFT code can call a failure.", "run_times": ["relaxations with a learned potential, and not DFT (65 atoms): 4 s on one shared H100.", "search for poses with the learned potential PET-MAD-S 1.6.0 and D3 (65 atoms): 258 s on 16 vCPUs (Intel Xeon).", "r²SCAN+rVV10 first steps from several poses in the DFT code (65 atoms): 342 s on 8 vCPUs (AMD EPYC).", "r²SCAN+rVV10 forces at displaced structures, for vibrations, in the DFT code (65 atoms): 384 s on 8 vCPUs (AMD EPYC).", "r²SCAN+rVV10 single point, 2 runs (65 atoms): 236 to 446 s each on 8 vCPUs (AMD EPYC).", "rev-vdW-DF2 relaxation (65 atoms): 72 s on 8 vCPUs (AMD EPYC).", "rev-vdW-DF2 single point (65 atoms): 76 s on 8 vCPUs (AMD EPYC).", "vdW-DF2 relaxation (65 atoms): 114 s on 8 vCPUs (AMD EPYC).", "vdW-DF2 single point (65 atoms): 95 s on 8 vCPUs (AMD EPYC).", "RPBE relaxation (65 atoms): 49 s on 8 vCPUs (AMD EPYC).", "RPBE single point (65 atoms): 64 s on 8 vCPUs (AMD EPYC)."]}